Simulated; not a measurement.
{"formula": "La3S4", "space_group": "I-43d", "property": "orbital make-up of the electronic states", "method": {"name": "r²SCAN, with Löwdin's projections of the states", "program": "our DFT code", "known_error": "In our tests on 61 crystals, our DFT code and VASP agreed within 0.05 eV on a centre and 1 point on a share nine times in ten, but another choice of orbitals often changes a share by 10 to 60% of itself, and typically moves a centre by 0.1 eV, or by 0.3 for an early metal's d and 0.7 for a metal's p."}, "notes": ["Our DFT code projects the states on free atoms' orbitals, made orthogonal by Löwdin's method, and our own script averages over energy, so counts and shares are approximate.", "A shell's centre is the mean energy of the middle 80% of its filled states, over all its element's atoms, and its marks are the means around their 10% and 90% points. Its count includes its share of the bonds, so a formally empty shell has one too.", "Energies are from the Fermi level, and states are counted down to −12 eV, or −17 for La 5d and S 3p. A shell may have gaps between its marks, so its centre is a mean and needn't be a level. Weight in a distant band can pull a mark far out, and the centre too.", "Densities of states are of both spins, and are converged to about 5%, except beside narrow peaks and in dips. Those at the Fermi level are averaged over about 0.1 eV, so beside a steep edge they take in its tail.", "The rest of the states lies in shells that aren't named, such as most elements' outer s, or in no orbital, as between the atoms. Most metals' empty p shells aren't projected on, so their neighbours' counts and shares take in part of that weight.", "The d shell of La is wide enough to take in part of the neighbours' states, so its weight in the filled states and at the Fermi level can be too high.", "The f shell of La is empty in the free atom, so its count is mixed in from other states, and its weight in the filled states and at the Fermi level depends much on the projection."], "values": {"filled_shells": {"La 5d": {"electrons_per_atom": 1.8, "centre_eV": null, "lower_mark_eV": null, "upper_mark_eV": -1.1}, "La 4f": {"electrons_per_atom": 0.2, "centre_eV": -3.04, "lower_mark_eV": -5.2, "upper_mark_eV": 0.0}, "S 3p": {"electrons_per_atom": 4.6, "centre_eV": -4.51, "lower_mark_eV": -5.8, "upper_mark_eV": -3.3}}, "states_at_the_fermi_level_per_eV_per_atom": 0.94, "mean_states_per_eV_per_atom_in_ranges_from_the_fermi_level": {"−1.5 to 0 eV": 0.096, "−0.3 to 0 eV": 0.45, "0 to 0.3 eV": 1.15, "0 to 1.5 eV": 2.51}, "shares_at_the_fermi_level_percent": {"La 5d": 65, "La 4f": 21, "S 3p": 6, "the rest": 7}, "states_at_the_fermi_level_per_eV_per_atom_of_its_element": {"La 5d": 1.43, "La 4f": 0.47, "S 3p": 0.11}}, "structure": {"cell": {"a": 8.758}, "sites": [["La", "12a", 0.375, 0, 0.25], ["S", "16c", 0.0746, 0.0746, 0.0746]], "relaxed_in": "r²SCAN", "starting_structure": "a measured one from the Crystallography Open Database"}, "ground_state": {"method": "r²SCAN", "program": "our DFT code", "energy_above_hull_meV_per_atom": 25, "magnetic_order": "none"}, "notes_on_the_results": {"notes": ["Part of La 5d lies far down, among the s bands, which pull its lower mark down to −12.3 eV, and can pull its centre too, which comes out at −5.05 eV, so neither is given as a value.", "Within 1.5 eV of the Fermi level the density of states, per eV and atom and averaged over about 0.1 eV, is highest (12.56) at the upper end of that range. Unaveraged, it is under 0.002, as in a gap or a very light band, from about −2.93 to −0.48 eV."]}, "run_times": {"this_property": ["Our DFT code, r²SCAN single point with density of states (14 atoms, 6×6×6 k-mesh, 11×11×11 k-mesh for the density of states): 25 s on 16 vCPUs (AMD EPYC)."]}}